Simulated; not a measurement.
{"formula": "Ac2AuO2", "space_group": "I4/mmm", "property": "Mössbauer parameters", "of": {"nucleus": "197Au"}, "method": {"name": "r²SCAN", "program": "dft", "known_error": "Those of linear gold(I) were 11 to 38% too small, and those of square-planar gold(III) up to 1.9 mm/s off, most of all where the measured one is near zero."}, "notes": ["Spin–orbit coupling is left out, which can move the gradients at and beside Au. In our tests it moved some heavy elements' by next to nothing, and Bi's in Bi₂Se₃ by over half.", "The line was fitted to shifts from −1.47 to +2.45 mm/s, so one outside that range may be further off."], "structure": {"cell": {"a": 4.198, "c": 13.362}, "sites": [["Au", "2a", 0, 0, 0], ["Ac", "4e", 0, 0, 0.3467], ["O", "4d", 0, 0.5, 0.25]], "relaxed_in": "r²SCAN", "starting_structure": "a calculated one from the Alexandria database"}, "values": {"sites": {"Au": {"isomer_shift_mm_per_s": null, "quadrupole_splitting_mm_per_s": 3.23, "Vzz_1e21_V_per_m2": 30.5, "asymmetry": 0, "Vzz_axis": "along c"}}}, "ground_state": {"method": "r²SCAN", "program": "dft", "energy_above_hull_meV_per_atom": 0, "magnetic_order": "none"}, "notes_on_the_results": {"notes": ["The parameters are for atoms at rest. Velocities are for the γ ray of 77.3 keV. The splitting has the sign of eQVzz, for the ground level's tabulated quadrupole moment Q of +547 mb (Stone, IAEA, INDC(NDS)-0833, 2021).", "At Au the isomer shift comes out as +6.89 mm/s.", "By Löwdin's projections in the DFT code, Au's d orbitals hold 9.71 electrons, and dxy + dx²−y² − (dxz + dyz)/2 − dz² is −0.01, with z along the axis of Vzz. These counts move charge from anions to cations, so they compare only between sites with like neighbours, and to about 0.03 electron. A positive imbalance makes Vzz more positive, but uneven p orbitals, which aren't counted, often outweigh it.", "The isomer shift is against a source in Pt, from the density at the nucleus by a straight line that is fitted to the measured shifts of 12 sites. It misses those by nearly a fifth of their range, so the shift isn't given as a value."]}, "run_times": {"this_property": ["r²SCAN single point with electric field gradients (5 atoms, 3,456 k-points): 31 s on 4 vCPUs (Intel Xeon).", "r²SCAN single point with electric field gradients on a coarser k-mesh as a check (5 atoms, 1,728 k-points): 27 s on 4 vCPUs (Intel Xeon).", "r²SCAN single point (5 atoms, 800 k-points): 27 s on 4 vCPUs (Intel Xeon).", "Together these used 5.7 vCPU-minutes."]}}